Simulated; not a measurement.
{"material": "amorphous SiO₂/largely crystalline HfO₂ with an oxide layer of 75% Sr and 25% Ti", "family": "dipole layers between amorphous silica and largely crystalline hafnia", "design": {"dopant": "Ti", "codopant": "Sr", "share": 75}, "added_cations_1e14_per_cm2": {"Sr": 5.44, "Ti": 1.81}, "method": "Learned potentials made this structure. NEP89 quenched the two films, and PET-MAD relaxed them, and then, with every mass set to 25 u, melted the middle of the stack at 5000 K, held it at 3200 K for 4.5 ps, cooled it to 1400 K in 9 ps and then to 100 K, and relaxed it. r²SCAN at 500 eV (PAW, Γ point, dipole correction) then relaxed it for up to 12 steps, towards 0.12 eV/Å. Atoms tagged 0 stayed where the potentials put them, and those tagged 2 moved as one body. The undoped stacks' and crystalline oxides' values were calculated beforehand in the DFT code, with the same PAW files. A threshold shift is the vacuum step of a blank, which is the same stack with a layer of HfO₂, less this stack's.", "check_against_measurements": "This method missed its check: for six elements, differences between mean shifts were 0.32 V off, where 0.25 was allowed and predicting no change gives 0.44. That supports a large change's direction, and not its size. The other quantities are unchecked. Measured with Sr alone, in other stacks: the most negative of five caps of unknown dose (Kirsch et al., Applied Physics Letters, 2008), whose shifts were 0.25 to 0.6 V in size (Sivasubramani et al., VLSI Symposium 2007). Measured with Ti alone, in other stacks: about +0.25 V for 1 nm of its oxide (Maeng et al., Applied Physics Letters 96, 082905, 2010).", "limits": "There is no silicon channel, gate metal or fixed charge, and the layer was put at the interface by hand. The potentials have no explicit long-range electrostatics. PET-MAD's energies favour large dipoles more than r²SCAN's do, so it probably exaggerates differences between layers. The slab's free faces can set its gap. The melt's height is fixed by an assumed volume for each oxide, which the added thickness mostly repeats.", "note": "This is one small glass. Its step scatters from glass to glass by 0.6 to 1.2 V, depending on the layer, so only the mean of many is a prediction. A state's shares are as the DFT code divides it among the atoms, and another division would give other shares.", "zero_of_the_shifts": "The blank only adds HfO₂ to HfO₂, which should shift nothing, yet its vacuum step lies 0.26 ± 0.05 V from that of the stack with no layer, for an unknown cause. So the zero of these shifts is unsure by about that much, and those from the blank were mostly more negative than the measured ones.", "threshold_shift_of_all_cells_V": {"mean": -0.927, "standard_error": 0.08, "cells": 128, "mean_from_the_stack_with_no_layer": -0.662}, "r2SCAN": {"vacuum_step_hafnia_less_silica_eV": -0.922, "slab_gap_eV": 3.083, "highest_filled_state_shares": {"Si": 0.0, "O": 0.95, "Hf": 0.05, "Ti": 0.0, "Sr": 0.0}, "lowest_empty_state_shares": {"Si": 0.0, "O": 0.19, "Hf": 0.04, "Ti": 0.77, "Sr": 0.0}, "threshold_shift_V": -0.919, "largest_force_left_eV_per_angstrom": 0.087, "dopants": {"Sr": {"effective_coordination_number": 5.16, "oxygen_bond_angstrom": 2.53, "share_of_its_oxygens_on_Si": 0.6, "share_of_its_oxygens_on_Hf": 0.44}, "Ti": {"effective_coordination_number": 4.58, "oxygen_bond_angstrom": 1.896, "share_of_its_oxygens_on_Si": 0.3, "share_of_its_oxygens_on_Hf": 0.7}}, "Si_O_Si_bridges": 42, "oxygens_on_one_Si": 12, "O_O_bonds": 0}, "structure_from_the_learned_potentials": {"cell_angstrom": [10.5, 10.5, 29.0], "elements": "Si O O O O Si Si O O O Si O Si O O Si Si O Si Si O O O O O O O Si O O Si O O O O O O O Si O Si Si O O Si O Si O O O O Si O O O O Si O O O Si O O Si O O Si O O Si Si Si O O O O Hf O O Hf Hf O O O O O Hf O O O O O Hf O O O Hf O O O O O O Hf O O Hf Hf Hf O O O O O Hf O O Hf Hf Hf O O Hf O O Hf O O O O Hf Hf O O Hf O Hf O Hf Hf O Hf Hf O Ti Sr O O O Sr Sr O Sr O Sr Ti O O O O O Sr", "tags": "111110100100100011010101010011010011110010011010100100100001111001011011112111211211121112121122212211112122121221111112222221212122112222122222111111111111111111", "positions_angstrom": [[3.655, 1.356, 13.213], [6.798, 8.965, 12.357], [1.599, 8.779, 11.62], [9.228, 9.371, 12.569], [8.59, 1.42, 13.018], [1.683, 9.349, 5.922], [9.191, 6.806, 9.634], [3.358, 4.165, 8.518], [4.925, 0.256, 5.68], [8.438, 7.868, 10.588], [9.61, 0.079, 6.106], [5.833, 0.377, 8.146], [5.147, 1.89, 10.874], [0.012, 7.313, 8.798], [5.95, 8.423, 5.35], [5.747, 9.278, 8.416], [8.24, 2.154, 10.015], [0.215, 4.198, 12.491], [7.364, 8.308, 6.194], [8.518, 3.614, 15.989], [2.105, 6.207, 7.766], [9.479, 5.639, 10.707], [8.967, 1.576, 5.928], [4.656, 0.582, 14.191], [4.511, 8.769, 7.471], [5.744, 8.715, 9.877], [7.072, 8.589, 7.778], [4.584, 9.181, 5.877], [9.42, 3.191, 10.486], [5.432, 0.33, 11.212], [1.116, 0.447, 8.227], [5.483, 6.152, 18.005], [8.209, 4.13, 6.619], [3.106, 8.949, 5.199], [8.172, 6.886, 13.205], [2.748, 6.429, 12.422], [6.675, 2.558, 10.555], [8.634, 0.658, 10.522], [8.014, 2.541, 6.85], [8.266, 6.064, 8.519], [8.229, 8.133, 12.212], [0.682, 6.831, 7.394], [0.907, 7.991, 6.316], [2.93, 0.484, 12.014], [5.545, 9.234, 11.383], [1.533, 2.036, 8.212], [9.266, 0.404, 12.018], [8.243, 2.182, 8.422], [1.358, 4.811, 10.0], [2.145, 10.183, 7.234], [6.48, 2.259, 6.443], [1.612, 10.357, 11.35], [10.131, 0.107, 7.664], [10.202, 5.732, 6.738], [9.944, 3.629, 16.806], [7.892, 6.78, 6.025], [8.597, 5.654, 6.969], [3.987, 2.076, 7.252], [8.492, 9.428, 5.787], [5.24, 5.646, 12.117], [0.033, 4.417, 10.915], [3.661, 6.38, 9.992], [4.592, 2.48, 12.311], [5.31, 1.259, 6.884], [0.48, 10.253, 5.228], [3.937, 2.049, 9.786], [3.064, 2.584, 8.45], [1.403, 10.489, 9.745], [4.368, 8.246, 11.859], [2.675, 5.5, 9.085], [1.675, 7.643, 12.773], [4.124, 6.636, 11.57], [3.356, 8.887, 16.275], [3.722, 6.264, 16.115], [1.86, 9.517, 21.987], [7.476, 2.98, 19.325], [8.882, 1.61, 19.7], [0.072, 8.218, 19.985], [8.858, 9.517, 21.986], [7.097, 9.606, 18.3], [1.863, 7.108, 19.64], [3.61, 9.191, 23.8], [7.093, 0.424, 20.125], [7.273, 4.385, 16.736], [1.788, 5.798, 17.862], [1.855, 1.545, 21.786], [1.873, 7.293, 16.02], [10.424, 2.882, 19.625], [3.4, 8.247, 20.027], [5.359, 4.266, 21.986], [7.04, 5.625, 20.146], [8.86, 4.269, 21.989], [5.13, 7.25, 19.796], [8.862, 5.572, 18.333], [3.608, 1.498, 23.74], [0.108, 6.75, 23.75], [3.61, 0.13, 22.269], [1.446, 5.299, 14.825], [7.109, 6.749, 23.745], [1.86, 4.269, 21.984], [0.209, 5.656, 20.133], [2.184, 3.4, 18.593], [8.222, 2.144, 15.524], [5.527, 1.756, 19.511], [0.111, 3.939, 23.799], [7.112, 8.181, 19.838], [5.358, 8.045, 23.376], [0.108, 0.132, 22.27], [0.275, 4.47, 18.423], [7.107, 3.939, 23.801], [0.105, 0.362, 20.163], [0.108, 9.193, 23.799], [8.856, 1.545, 21.789], [3.589, 5.716, 20.002], [4.915, 7.892, 16.657], [8.856, 8.364, 18.009], [1.337, 8.223, 17.783], [3.674, 4.7, 17.756], [8.846, 7.054, 19.693], [8.858, 8.045, 23.376], [8.86, 6.796, 21.792], [3.61, 6.749, 23.748], [5.358, 2.794, 23.375], [5.356, 1.544, 21.789], [0.108, 1.499, 23.742], [1.759, 1.695, 19.558], [7.107, 9.19, 23.8], [3.864, 3.466, 16.336], [5.356, 6.792, 21.792], [0.249, 6.911, 12.727], [8.859, 2.794, 23.375], [1.858, 8.046, 23.38], [1.434, 0.572, 17.961], [3.664, 1.073, 19.887], [0.109, 5.384, 22.277], [5.36, 9.516, 21.984], [3.61, 5.383, 22.274], [7.109, 1.498, 23.746], [0.049, 9.591, 18.466], [7.109, 5.381, 22.274], [1.857, 6.796, 21.795], [1.859, 2.794, 23.372], [7.11, 0.132, 22.272], [3.608, 3.94, 23.8], [6.868, 4.592, 18.595], [7.011, 0.36, 14.598], [2.547, 2.145, 14.064], [5.201, 8.754, 18.387], [8.879, 4.6, 14.655], [8.144, 6.805, 16.146], [0.104, 2.401, 14.118], [5.84, 0.778, 17.842], [3.58, 4.48, 14.133], [0.385, 0.705, 12.027], [3.519, 0.947, 16.43], [10.4, 5.792, 14.13], [6.68, 8.814, 16.24], [2.012, 8.198, 14.225], [10.335, 7.046, 15.503], [8.862, 0.368, 18.138], [5.179, 3.656, 18.816], [7.485, 4.73, 12.351]]}, "structure_after_r2SCAN": {"cell_angstrom": [10.5, 10.5, 29.0], "elements": "Si O O O O Si Si O O O Si O Si O O Si Si O Si Si O O O O O O O Si O O Si O O O O O O O Si O Si Si O O Si O Si O O O O Si O O O O Si O O O Si O O Si O O Si O O Si Si Si O O O O Hf O O Hf Hf O O O O O Hf O O O O O Hf O O O Hf O O O O O O Hf O O Hf Hf Hf O O O O O Hf O O Hf Hf Hf O O Hf O O Hf O O O O Hf Hf O O Hf O Hf O Hf Hf O Hf Hf O Ti Sr O O O Sr Sr O Sr O Sr Ti O O O O O Sr", "tags": "111110100100100011010101010011010011110010011010100100100001111001011011112111211211121112121122212211112122121221111112222221212122112222122222111111111111111111", "positions_angstrom": [[3.541, 1.477, 13.177], [6.776, 9.006, 12.332], [1.578, 8.826, 11.502], [9.208, 9.419, 12.55], [8.607, 1.472, 13.06], [1.683, 9.349, 5.922], [9.183, 6.821, 9.626], [3.358, 4.165, 8.518], [4.925, 0.256, 5.68], [8.424, 7.906, 10.55], [9.61, 0.079, 6.106], [5.833, 0.377, 8.146], [5.129, 1.922, 10.872], [0.012, 7.313, 8.798], [5.95, 8.423, 5.35], [5.747, 9.278, 8.416], [8.225, 2.181, 10.016], [0.181, 4.258, 12.482], [7.364, 8.308, 6.194], [8.188, 3.889, 15.883], [2.105, 6.207, 7.766], [9.435, 5.639, 10.686], [8.967, 1.576, 5.928], [4.483, 0.714, 14.21], [4.511, 8.769, 7.471], [5.72, 8.737, 9.883], [7.072, 8.589, 7.778], [4.584, 9.181, 5.877], [9.417, 3.199, 10.473], [5.429, 0.372, 11.236], [1.116, 0.447, 8.227], [5.199, 6.51, 17.858], [8.209, 4.13, 6.619], [3.106, 8.949, 5.199], [8.12, 6.945, 13.152], [2.651, 6.525, 12.401], [6.656, 2.596, 10.549], [8.592, 0.694, 10.557], [8.014, 2.541, 6.85], [8.266, 6.064, 8.519], [8.216, 8.196, 12.165], [0.682, 6.831, 7.394], [0.907, 7.991, 6.316], [2.904, 0.542, 11.987], [5.514, 9.275, 11.377], [1.533, 2.036, 8.212], [9.264, 0.462, 12.039], [8.243, 2.182, 8.422], [1.346, 4.825, 9.995], [2.145, 10.183, 7.234], [6.48, 2.259, 6.443], [1.586, 10.415, 11.333], [10.131, 0.107, 7.664], [10.202, 5.732, 6.738], [9.578, 3.868, 16.758], [7.892, 6.78, 6.025], [8.597, 5.654, 6.969], [3.987, 2.076, 7.252], [8.492, 9.428, 5.787], [5.132, 5.712, 12.176], [0.008, 4.437, 10.908], [3.643, 6.399, 9.997], [4.552, 2.543, 12.282], [5.31, 1.259, 6.884], [0.48, 10.253, 5.228], [3.932, 2.047, 9.777], [3.064, 2.584, 8.45], [1.396, 10.533, 9.735], [4.326, 8.308, 11.862], [2.675, 5.5, 9.085], [1.554, 7.73, 12.681], [4.046, 6.706, 11.578], [3.037, 9.138, 16.174], [3.431, 6.529, 16.01], [1.515, 9.938, 21.832], [7.149, 3.369, 19.151], [8.539, 2.002, 19.543], [-0.263, 8.623, 19.853], [8.513, 9.938, 21.831], [6.765, 9.972, 18.165], [1.518, 7.507, 19.489], [3.265, 9.612, 23.645], [6.764, 0.819, 19.978], [6.968, 4.758, 16.565], [1.446, 6.171, 17.733], [1.51, 1.966, 21.631], [1.578, 7.564, 15.938], [10.085, 3.277, 19.526], [3.065, 8.637, 19.834], [5.014, 4.687, 21.831], [6.721, 6.027, 19.992], [8.515, 4.69, 21.834], [4.798, 7.631, 19.634], [8.527, 5.951, 18.178], [3.263, 1.919, 23.585], [-0.237, 7.171, 23.595], [3.265, 0.551, 22.114], [1.167, 5.483, 14.815], [6.764, 7.17, 23.59], [1.515, 4.69, 21.829], [-0.146, 6.06, 19.979], [1.82, 3.797, 18.489], [7.786, 2.445, 15.423], [5.2, 2.152, 19.375], [-0.234, 4.36, 23.644], [6.778, 8.582, 19.702], [5.014, 8.466, 23.221], [-0.237, 0.553, 22.115], [-0.072, 4.836, 18.305], [6.762, 4.36, 23.646], [-0.238, 0.758, 20.007], [-0.237, 9.614, 23.644], [8.512, 1.966, 21.634], [3.257, 6.111, 19.842], [4.634, 8.182, 16.476], [8.525, 8.73, 17.86], [0.962, 8.595, 17.622], [3.334, 5.031, 17.648], [8.514, 7.442, 19.539], [8.513, 8.466, 23.221], [8.515, 7.218, 21.637], [3.265, 7.17, 23.593], [5.013, 3.215, 23.22], [5.011, 1.965, 21.634], [-0.237, 1.92, 23.587], [1.411, 2.078, 19.414], [6.762, 9.611, 23.645], [3.52, 3.716, 16.304], [5.012, 7.213, 21.637], [0.135, 7.003, 12.569], [8.514, 3.215, 23.22], [1.513, 8.467, 23.224], [1.087, 0.963, 17.802], [3.325, 1.472, 19.725], [-0.236, 5.805, 22.122], [5.015, 9.937, 21.829], [3.265, 5.804, 22.119], [6.764, 1.919, 23.591], [-0.295, 9.976, 18.323], [6.764, 5.802, 22.119], [1.512, 7.218, 21.64], [1.514, 3.215, 23.217], [6.765, 0.553, 22.117], [3.264, 4.361, 23.644], [6.541, 4.989, 18.436], [6.829, 0.546, 14.487], [2.408, 2.306, 13.952], [4.889, 9.094, 18.186], [8.677, 4.776, 14.54], [7.888, 7.134, 15.988], [-0.029, 2.607, 14.206], [5.505, 1.144, 17.732], [3.316, 4.647, 14.092], [0.372, 0.756, 12.018], [3.294, 1.17, 16.396], [10.164, 5.994, 14.038], [6.4, 9.126, 16.081], [1.808, 8.366, 14.105], [10.079, 7.319, 15.336], [8.523, 0.745, 17.984], [4.859, 4.053, 18.708], [7.348, 4.782, 12.314]]}, "run_times": ["melt and quench of 2 cells with the learned potential PET-MAD, 64 runs (162 atoms): 2,042 to 5,028 s each on 4 vCPUs (AMD EPYC, Intel Xeon).", "r²SCAN relaxation, 128 runs (162 atoms): 118 to 1,230 s each on 16 vCPUs (AMD EPYC, Intel Xeon).", "HSE06 single point, 4 runs (162 atoms): 370 to 527 s each on 16 vCPUs (AMD EPYC)."]}